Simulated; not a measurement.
{"formula": "Sn3GeO5", "space_group": "P2_1", "property": "large polarons", "method": {"name": "r²SCAN, by Fröhlich's model and Feynman's solution of it, from the band masses, the Born charges and the vibrations at Γ", "program": "dft", "known_error": "In our tests on six simple semiconductors and halides, the electrons' coupling lay within 20% of the value that follows from measurements in five (listed by Devreese, arXiv:cond-mat/0004497) and was half of it in CuCl (whose measured phonon we took from memory), and holes, edges of d or f bands and compounds of Pb, Bi or Po weren't tested."}, "notes": ["Spin–orbit coupling is left out. Where an edge is made of the levels of Sn, other than s levels, it can change that carrier's mass severalfold, and the other values change with the mass.", "Masses are in electron masses, at the polar phonons' energy from each band edge, and α is the Fröhlich coupling. The model leaves out short-range forces, which can trap a carrier whatever its α.", "Here k is in the reciprocal vectors of the cell that is given.", "The remaining notes are on the crystal's structure and ground state.", "The gap in r²SCAN is typically 20 to 30% too narrow, by our tests."], "structure": {"cell": {"a": 5.392, "b": 10.031, "c": 5.498, "beta": 93.49}, "sites": [["Sn", "2a", 0.0002, 0, 0.0042], ["Sn", "2a", 0.0592, 0.7475, 0.5074], ["Sn", "2a", 0.4724, 0.2474, 0.0554], ["Ge", "2a", 0.4535, 0.0237, 0.5594], ["O", "2a", 0.1711, 0.6674, 0.8574], ["O", "2a", 0.2388, 0.5762, 0.3614], ["O", "2a", 0.2818, 0.0888, 0.799], ["O", "2a", 0.3212, 0.094, 0.2869], ["O", "2a", 0.4235, 0.8492, 0.5583]], "relaxed_in": "r²SCAN", "starting_structure": "a calculated one from the Open Quantum Materials Database"}, "values": {"electron_frohlich_coupling": 2.56, "electron_polaron_binding_meV": 97, "electron_polaron_mass_m_e": 1.4, "hole_frohlich_coupling": 2.7, "hole_polaron_binding_meV": 101, "hole_polaron_mass_m_e": 1.5, "mean_longitudinal_polar_phonon_meV": 36}, "ground_state": {"method": "r²SCAN", "program": "dft", "energy_above_hull_meV_per_atom": 90, "magnetic_order": "none"}, "notes_on_the_results": {"notes": ["ε∞ is 5.50 and ε₀ is 26.4, and 1/ε∞ − 1/ε₀, as a mean over directions, is 0.136. The longitudinal polar modes that screen most lie between 9 and 90 meV. One mean stands for them only roughly.", "Electrons, at a point near k = (0.2, 0, 0.25): the conductivity mass is 0.76, and α uses ⟨√m⟩² = 0.81. Summed over the polar modes, α is 2.56, and with a mean phonon of 37 meV the length √(ħ/2mω) is 11.3 Å. The polaron is bound by 97.4 meV, and its mass is 1.4. With the band's anisotropy, the coupling is taken to add to the polaron's mass as α = 2.85 would in a round band. By direction and band, the masses run from about 0.53 to 1.8 or more, so one mass stands for them only roughly.", "Holes, at the zone-boundary point k = (0, 0, 0.5): the conductivity mass is 0.85, and α uses ⟨√m⟩² = 0.86. Summed over the polar modes, α is 2.70, and with a mean phonon of 36 meV the length √(ħ/2mω) is 11.1 Å. The polaron is bound by 101 meV, and its mass is 1.5."]}, "run_times": {"this_property": ["r²SCAN DFPT Γ-point phonons, permittivity and Born charges with their ground state (18 atoms, 60 k-points, further k-points of its own for the field's response): 5.7 min on 4 vCPUs (AMD EPYC).", "r²SCAN DFPT Γ-point phonons with their ground state (18 atoms, 192 k-points): 3.7 min on 16 vCPUs (Intel Xeon).", "r²SCAN single point with band energies, 2 runs (18 atoms, 36 k-points): 29 s (bands at 105 k-points) and 68 s (bands at 197 k-points) on 16 vCPUs (AMD EPYC).", "r²SCAN single point with band energies, 2 runs (18 atoms, 36 k-points): 17 s (bands at 6 k-points) and 22 s (bands at 1 k-point) on 4 vCPUs (AMD EPYC).", "Together these used 1.8 vCPU-hours."]}}